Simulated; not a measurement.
{"series": "A molecule breaks one of a surface atom's bonds (the proton's relay: none; the surface: α-cristobalite SiO₂(101) with 4.9 single silanols per nm²; the site: 1; the bond: to *O (a back bond); the atom's end groups: (NH₂); the atom's bonds to the solid: 3)", "what_changes": "the etchant", "about": "These values are gathered from the members' own records, and the series may have further members that aren't given here. A pair of members is compared in the methods that have both. The methods disagree on it if two put it in opposite orders, each by more than any stated margin, and it's otherwise too close to tell if one is within that margin. Signs are counted likewise. A percentage is null where the mean size is within the margin. Agreement between methods doesn't show that they're right.", "quantities": [{"quantity": "the barrier from the lowest earlier minimum on the surface to the saddle, in eV"}, {"quantity": "the largest rise on the whole way from the reactants to the products, any desorption included, in eV"}, {"quantity": "the saddle's energy from the gas, in eV"}, {"quantity": "the adsorption energy, in eV", "methods_and_checks": ["Plane-wave PAW DFT on slabs in VASP 6.6.1, with no zero-point terms. A learned potential proposed the structures, r²SCAN+rVV10 converged them, and any other method is a single point on those. Where 17 saddles from the same search were set against experiments, mostly for small molecules on silicon and metals, r²SCAN+rVV10's energy from the gas was off by 0.38 eV on average (70% of their mean size), and too low in 16. Against seven measured activation energies of eliminations from silanes, halodisilanes and germanes in the gas, r²SCAN+rVV10 with zero-point terms was off by 0.18 eV on average (8%), and missed our mark on the changes between like reactions (0.28 eV off, or about 100% of their mean size). On those molecules ωB97M-V (7%) and CCSD(T) (5%) met our marks. The highest step of one atom's removal didn't predict the measured activation energies of eight whole etches of Si and SiO₂, and missed our mark. Three of those, all by halogens or their atoms, had a stage for which no path to a stable product was found, and the other five were off by 0.8 eV on average (about 80%). These checks, and any counts of repeated searches, are from calculations in our DFT code, another code. The quickest 26 of 28 steps that were searched afresh in both codes had the same sort of outcome, though in one a search found only a part of the path. Their r²SCAN+rVV10 barriers and other energies differed by a mean 0.018 eV (under 2%), and by at most 0.05 eV but for two reaction energies (0.13 and 0.28 eV), whose searches probably found different products. The other 2 weren't compared. RPBE has no dispersion term, so can put a state that dispersion binds, as it does a large adsorbed molecule, far too high. The methods' agreement is therefore also counted without it. A value “on a cluster” is a hybrid's on the slab, corrected to the named method on a cluster that is cut from it, and so isn't independent of that hybrid's."], "agreement": {"margin": 0.03, "all methods but CCSD(T) on a cluster and RPBE and ωB97M-V on a cluster": {"on_each_pair's_order": {"agree": 2, "disagree": 0, "too_close_to_tell": 1}}, "all methods": {"on_each_pair's_order": {"agree": 0, "disagree": 1, "too_close_to_tell": 2}}, "HSE06-D3(BJ) against r²SCAN+rVV10": {"on_each_pair's_order": {"agree": 2, "disagree": 0, "too_close_to_tell": 1}, "mean_difference": 0.03, "mean_absolute_difference_as_percent_of_the_mean_size": 3.6}, "rev-vdW-DF2 against r²SCAN+rVV10": {"on_each_pair's_order": {"agree": 2, "disagree": 0, "too_close_to_tell": 1}, "mean_difference": 0.0633, "mean_absolute_difference_as_percent_of_the_mean_size": 7.6}, "CCSD(T) on a cluster against r²SCAN+rVV10": {"on_each_pair's_order": {"agree": 0, "disagree": 0, "too_close_to_tell": 3}, "mean_difference": 0.153, "mean_absolute_difference_as_percent_of_the_mean_size": 18.4}, "RPBE against r²SCAN+rVV10": {"on_each_pair's_order": {"agree": 2, "disagree": 0, "too_close_to_tell": 1}, "mean_difference": 0.337, "mean_absolute_difference_as_percent_of_the_mean_size": 40.4}, "ωB97M-V on a cluster against r²SCAN+rVV10": {"on_each_pair's_order": {"agree": 2, "disagree": 0, "too_close_to_tell": 1}, "mean_difference": 0.113, "mean_absolute_difference_as_percent_of_the_mean_size": 13.6}}}, {"quantity": "the reaction energy, in eV"}]}